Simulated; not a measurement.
{"formula": "Cs2KMnF6", "space_group": "I4/mmm", "property": "phonon spectrum", "method": {"name": "harmonic phonons by finite displacements in r²SCAN+U", "program": "The DFT code for the forces and phonopy 4.13 for the interpolation, with our own scripts for the force constants and sums", "known_error": "In our tests of r²SCAN on magnetic insulators, mostly with a U, the highest optical frequency at Γ, without any longitudinal shift, was typically 1% from the measured one and at worst 35% (17 crystals), and the entropy, which lacks the spins' part, up to 22% too low (4)."}, "notes": ["The force constants are from frozen waves at 4 distinct wavevectors, on a superlattice that is at least 12 Å across.", "The LO–TO splitting is from Born charges and ε∞ found by perturbation theory with PBEsol+U, on the crystal as relaxed in PBEsol+U, with a U of 3.9 eV on Mn, so the longitudinal modes and the highest frequency are less sure than the rest.", "The optical frequencies at Γ are without the shift of the longitudinal modes.", "The sums over the modes are given whether or not the crystal survives to each temperature, and leave out anharmonicity, thermal expansion and the spins' part.", "An instability between the calculated wavevectors could be missed, as could a weak one to a uniform strain.", "The Debye temperature is that of a Debye spectrum with the same mean frequency, and can lie far from the usual one, which rests on the sound waves.", "The dispersion's lines are in the reciprocal axes of the conventional cell, and run from Γ up to the wave that doubles the primitive cell. A point with * is interpolated, which is least sure for the lowest branches, and can make a real mode imaginary. At ζ = 0 the longitudinal modes have their shift for that direction.", "Wavevectors q are in the reciprocal axes of the conventional cell.", "The remaining notes are on the crystal's structure and ground state.", "In our tests on five chlorides and bromides, the gap in r²SCAN with a U was up to 1.5 eV too narrow. We have tested no fluoride, whose gap may be several eV too narrow.", "r²SCAN+U can choose the wrong magnetic order, or give one to a crystal that really has none.", "With a U, an order of the d orbitals can distort a crystal far more than it really does."], "caution": "Some of these results are doubtful; see the notes after them.", "structure": {"cell": {"a": 6.293, "c": 9.332}, "sites": [["Cs", "4d", 0, 0.5, 0.25], ["K", "2a", 0, 0, 0], ["Mn", "2b", 0, 0, 0.5], ["F", "4e", 0, 0, 0.2743], ["F", "8h", 0.2893, 0.2893, 0]], "relaxed_in": "r²SCAN+U (U = 1.7 eV on Mn)", "starting_structure": "a calculated one from the Materials Project"}, "values": {"has_imaginary_modes": false, "highest_frequency_cm-1": 592, "optical_frequencies_at_gamma_cm-1": [63, 64, 67, 67, 77, 77, 83, 83, 86, 149, 149, 165, 169, 169, 171, 210, 210, 264, 271, 277, 277, 279, 316, 334, 532, 544, 544], "highest_longitudinal_frequency_at_gamma_cm-1": 592, "frequencies_at_zone_boundary_cm-1": {"q = (0, 0, 1)": [51, 51, 54, 64, 64, 68, 72, 72, 78, 95, 95, 102, 149, 149, 161, 175, 175, 176, 202, 202, 268, 279, 279, 279, 305, 351, 353, 532, 544, 544], "q = (1/2, 1/2, 0)": [52, 53, 54, 61, 63, 71, 73, 79, 81, 86, 98, 101, 157, 159, 164, 169, 176, 178, 203, 239, 259, 279, 283, 297, 302, 333, 353, 529, 545, 560], "q = (1/2, 0, 1/2)": [52, 53, 54, 56, 63, 66, 73, 86, 93, 99, 100, 123, 153, 154, 156, 161, 169, 176, 206, 226, 270, 273, 276, 278, 290, 322, 349, 530, 541, 580]}, "dispersion_cm-1": {"(ζ, 0, 0)": {"ζ = 0": [0, 0, 0, 63, 64, 67, 67, 77, 77, 83, 86, 100, 149, 162, 165, 169, 171, 202, 210, 210, 264, 271, 277, 279, 281, 316, 334, 532, 544, 592], "ζ = 1/2*": [46, 47, 58, 60, 64, 68, 73, 84, 86, 93, 99, 118, 151, 157, 159, 165, 174, 179, 206, 219, 266, 271, 280, 286, 291, 327, 337, 530, 541, 582], "ζ = 1": [51, 51, 54, 64, 64, 68, 72, 72, 78, 95, 95, 102, 149, 149, 161, 175, 175, 176, 202, 202, 268, 279, 279, 279, 305, 351, 353, 532, 544, 544]}, "(ζ, ζ, 0)": {"ζ = 0": [0, 0, 0, 63, 64, 67, 67, 77, 77, 83, 86, 100, 149, 162, 165, 169, 171, 202, 210, 210, 264, 271, 277, 279, 281, 316, 334, 532, 544, 592], "ζ = 1/4*": [33, 35, 60, 60, 62, 65, 72, 79, 81, 81, 90, 125, 153, 154, 165, 170, 173, 178, 206, 224, 261, 278, 282, 287, 291, 326, 334, 531, 544, 581], "ζ = 1/2": [52, 53, 54, 61, 63, 71, 73, 79, 81, 86, 98, 101, 157, 159, 164, 169, 176, 178, 203, 239, 259, 279, 283, 297, 302, 333, 353, 529, 545, 560]}, "(0, 0, ζ)": {"ζ = 0": [0, 0, 0, 63, 64, 67, 67, 77, 77, 83, 83, 104, 149, 149, 169, 169, 171, 185, 210, 210, 264, 271, 277, 277, 288, 316, 407, 532, 544, 544], "ζ = 1/2*": [33, 33, 59, 59, 65, 65, 66, 79, 79, 87, 87, 122, 150, 150, 157, 172, 172, 174, 206, 206, 270, 271, 278, 278, 293, 324, 393, 532, 544, 544], "ζ = 1": [51, 51, 54, 64, 64, 68, 72, 72, 78, 95, 95, 102, 149, 149, 161, 175, 175, 176, 202, 202, 268, 279, 279, 279, 305, 351, 353, 532, 544, 544]}}, "density_of_states": {"bin_width_cm-1": 40, "percent_of_modes": [1, 23, 16, 8, 12, 7, 9, 8, 6, 1, 0, 0, 0, 7, 3]}, "mean_frequency_cm-1": 200, "mean_frequency_by_element_cm-1": {"Cs": 62, "K": 157, "Mn": 303, "F": 237}, "debye_temperature_of_the_mean_frequency_K": 385, "widest_gap_cm-1": 122, "branch_groups": [{"branches": 12, "range_cm-1": [0, 126], "kinetic_energy_percent": {"Cs": 49, "F": 39}}, {"branches": 8, "range_cm-1": [147, 239], "kinetic_energy_percent": {"F": 67, "K": 31}}, {"branches": 5, "range_cm-1": [259, 305], "kinetic_energy_percent": {"F": 82, "Mn": 16}}, {"branches": 2, "range_cm-1": [316, 407], "kinetic_energy_percent": {"F": 82, "Mn": 16}}, {"branches": 1, "range_cm-1": [529, 532], "kinetic_energy_percent": {"F": 99}}, {"branches": 2, "range_cm-1": [541, 592], "kinetic_energy_percent": {"F": 58, "Mn": 42}}], "zero_point_energy_meV_per_atom": 37.3, "vibrational_free_energy_meV_per_atom": {"50 K": 36, "100 K": 32, "200 K": 12, "298 K": -19, "600 K": -152, "1000 K": -388}, "vibrational_entropy_J_per_K_mol_atoms": {"50 K": 5.0, "100 K": 12.9, "200 K": 25.1, "298 K": 33.7, "600 K": 50.2, "1000 K": 62.7}, "isochoric_heat_capacity_J_per_K_mol_atoms": {"50 K": 8.2, "100 K": 14.7, "200 K": 20.4, "298 K": 22.5, "600 K": 24.2, "1000 K": 24.7}, "isochoric_specific_heat_at_298_K_J_per_g_K": 0.474, "mean_on_site_force_constant_N_per_m": {"Cs": 34, "K": 62, "Mn": 405, "F": 85}, "rms_displacement_along_one_axis_at_298_K_Å": {"Cs": 0.134, "K": 0.111, "Mn": 0.095, "F": 0.15}, "rms_displacement_along_one_axis_at_0_K_Å": {"Cs": 0.047, "K": 0.055, "Mn": 0.042, "F": 0.074}, "rms_displacement_by_axis_at_298_K_Å": {"Cs": {"c": 0.134, "perpendicular to c": 0.134}, "K": {"c": 0.111, "perpendicular to c": 0.112}, "Mn": {"c": 0.097, "perpendicular to c": 0.094}, "F": {"c": 0.146, "perpendicular to c": 0.153}}}, "ground_state": {"method": "r²SCAN+U", "program": "dft", "energy_above_hull_meV_per_atom": 0, "magnetic_order": "ferromagnetic", "kind_of_order_is_decided_in_this_method": false}, "notes_on_the_results": {"notes": ["The zone's boundary is listed only where a wave doubles the cell. The softest mode there has 95% of its kinetic energy on Cs, and moves the atoms mostly perpendicular to c. Cs moves furthest.", "The forces are those of its calculated ferromagnetic order at 0 K.", "Its d or f orbitals are ordered, and how its modes split depends on which of their states the search found.", "The remaining notes are on the crystal's structure and ground state.", "The crystal's relaxation began in space group Fm-3m with 10 atoms in the primitive cell, and didn't keep that symmetry.", "The magnetic order is undecided, since the lowest states are too close to rank with confidence."]}, "run_times": {"this_property": ["r²SCAN+U single point (10 atoms, 128 k-points, spin-polarised): 19 s on 4 vCPUs (Intel Xeon).", "r²SCAN+U single point, 30 runs (spin-polarised): from 13 s (10 atoms, 128 k-points) to 60 s (20 atoms, 64 k-points) on 16 vCPUs, summing to 15 min.", "PBEsol+U single point, 5 runs (10 atoms, spin-polarised): from 4 s (3×3×3 k-mesh, light settings) to 11 s (200 k-points) on 4 vCPUs (Intel Xeon), summing to 34 s.", "PBEsol+U search for the lowest filling of the orbitals, 2 runs (10 atoms, 16 k-points, spin-polarised, light settings): 3 to 4 s each on 4 vCPUs (Intel Xeon).", "PBEsol+U relaxation (10 atoms, 75 k-points, spin-polarised, 5 steps): 11 s on 4 vCPUs (Intel Xeon).", "PBEsol+U single point with band energies, 3 runs (10 atoms, 200 k-points, spin-polarised): from 13 s (bands at 40 k-points) to 18 s (bands at 61 k-points) on 4 vCPUs (Intel Xeon), summing to 44 s.", "PBEsol+U DFPT permittivity and Born charges with their ground state (10 atoms, 75 k-points, further k-points of its own for the field's response, spin-polarised): 15 s on 16 vCPUs (Intel Xeon).", "phonopy, phonon spectrum and thermal properties from given force constants (10 atoms): 2 s on 4 vCPUs (Intel Xeon).", "phonopy, phonon density of states from given force constants (10 atoms): 2 s on 4 vCPUs (Intel Xeon).", "phonopy, phonon dispersion from given force constants (10 atoms): 1 s on 4 vCPUs (Intel Xeon).", "Together these used 4.3 vCPU-hours."]}}